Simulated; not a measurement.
{"formula": "SrCa6Zn2", "space_group": "C2/m", "property": "orbital make-up of the electronic states", "method": {"name": "r²SCAN, with Löwdin's projections of the states", "program": "our DFT code", "known_error": "In our tests on 61 crystals, our DFT code and VASP agreed within 0.05 eV on a centre and 1 point on a share nine times in ten, but another choice of orbitals often changes a share by 10 to 60% of itself, and typically moves a centre by 0.1 eV, or by 0.3 for an early metal's d and 0.7 for a metal's p."}, "notes": ["Our DFT code projects the states on free atoms' orbitals, made orthogonal by Löwdin's method, and our own script averages over energy, so counts and shares are approximate.", "A shell's centre is the mean energy of the middle 80% of its filled states, over all its element's atoms, and its marks are the means around their 10% and 90% points. Its count includes its share of the bonds, so a formally empty shell has one too.", "In our tests against measurement (in arXiv:1505.05245 and arXiv:2007.11150), r²SCAN put the d states of Zn and Cd 1.6 to 3.2 eV too high.", "Energies are from the Fermi level, and states are counted down to −17 eV. A shell may have gaps between its marks, so its centre is a mean and needn't be a level. Weight in a distant band can pull a mark far out, and the centre too.", "Densities of states are of both spins, and are converged to about 5%, except beside narrow peaks and in dips. Those at the Fermi level are averaged over about 0.1 eV, so beside a steep edge they take in its tail.", "The rest of the states lies in shells that aren't named, such as most elements' outer s, or in no orbital, as between the atoms. Most metals' empty p shells aren't projected on, so their neighbours' counts and shares take in part of that weight.", "The empty d shells of Sr and Ca are projected on for the shares, and not for the counts.", "The d shells of Sr and Ca are wide enough to take in part of the neighbours' states, so their weight at the Fermi level can be too high."], "values": {"filled_shells": {"Zn 3d": {"electrons_per_atom": 10.0, "centre_eV": -7.13, "lower_mark_eV": -7.2, "upper_mark_eV": -7.1}}, "states_at_the_fermi_level_per_eV_per_atom": 0.92, "mean_states_per_eV_per_atom_in_ranges_from_the_fermi_level": {"−1.5 to 0 eV": 0.67, "−0.3 to 0 eV": 0.86, "0 to 0.3 eV": 1.0, "0 to 1.5 eV": 1.01}, "shares_at_the_fermi_level_percent": {"Ca 3d": 55, "Sr 4d": 13, "the rest": 32}, "states_at_the_fermi_level_per_eV_per_atom_of_its_element": {"Sr 4d": 1.04, "Ca 3d": 0.77, "Zn 3d": 0.007}}, "structure": {"cell": {"a": 13.582, "b": 3.837, "c": 13.269, "beta": 111.04}, "sites": [["Sr", "2a", 0, 0, 0], ["Ca", "4i", 0.0422, 0, 0.313], ["Ca", "4i", 0.2983, 0, 0.1323], ["Ca", "4i", 0.3298, 0, 0.4126], ["Zn", "4i", 0.3289, 0, 0.7766]], "relaxed_in": "r²SCAN", "starting_structure": "a calculated one from the Alexandria database"}, "ground_state": {"method": "r²SCAN", "program": "our DFT code", "energy_above_hull_meV_per_atom": 41, "magnetic_order": "none"}, "notes_on_the_results": {"notes": ["Within 1.5 eV of the Fermi level the density of states, per eV and atom and averaged over about 0.1 eV, is highest (1.17) at +0.70 eV. Within 1.5 eV of the Fermi level it is lowest (0.37) at −1.30 eV."]}, "run_times": {"this_property": ["Our DFT code, r²SCAN single point with density of states, 2 runs (9 atoms, 10×10×10 k-mesh, 18×18×18 k-mesh for the density of states): 3.0 to 4.0 min each on 16 vCPUs (AMD EPYC).", "Of these, the runs added for the analysis of the shells (methods run: r²SCAN) used 48 vCPU-minutes.", "Of these, the runs added for the analysis of the Fermi level (methods run: r²SCAN) used 65 vCPU-minutes.", "A calculation may also rest on runs that weren't added for it."]}}